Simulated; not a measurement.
{"formula": "NbSiO4", "space_group": "I4_1/amd", "property": "dielectric response", "method": {"name": "r²SCAN finite displacements for the vibrations and the Born charges, by forces and Berry phases, and HSE06 perturbation theory for the electronic permittivity, at 0 K, in its magnetic order", "program": "dft", "known_error": "In our tests of this method on magnetic insulators in which HSE06 gave a value, most of them with a U, the electronic permittivity was typically 5% from the measured one (12 crystals, whose mean errors reached 10%), and the static one typically 7% (15, many measured at room temperature, whose mean errors reached 21%), but no tested crystal had a moment on a 4d or 5d metal."}, "notes": ["Perturbation theory here doesn't take r²SCAN with spin, so the electronic permittivity is HSE06's, on the same structure.", "The indices and the reflectance, at normal incidence, hold well below the gap and above the vibrations, and the polarisability is by Clausius and Mossotti's relation. A single permittivity is a mean over directions, and the single index and the reflectance follow from the mean electronic permittivity. The principal indices are listed lowest first, and the birefringence is their spread.", "Tensors have x along a and y in the plane of a and b, and a Born tensor is that of the atom at its site's listed position, with a row for each direction of the field.", "The listed frequencies are harmonic, at Γ and transverse, with each degenerate set given once. Stability away from Γ wasn't calculated.", "The remaining notes are on the crystal's structure and ground state.", "r²SCAN can choose the wrong magnetic order, or give one to a crystal that really has none."], "caution": "Some of these results are doubtful; see the notes after them.", "structure": {"origin_choice": 2, "cell": {"a": 6.612, "c": 5.861}, "sites": [["Nb", "4a", 0, 0.75, 0.125], ["Si", "4b", 0, 0.25, 0.375], ["O", "16h", 0, 0.0702, 0.1876]], "relaxed_in": "r²SCAN", "starting_structure": "a calculated one from the Alexandria database"}, "values": {"static_permittivity": 10.2, "electronic_permittivity": 4.11, "ionic_permittivity": 6.11, "refractive_index": 2.03, "principal_refractive_indices": [1.99, 1.99, 2.1], "birefringence": 0.111, "reflectance_below_the_gap": 0.115, "electronic_polarisability_Å3_per_formula_unit": 7.78, "static_permittivity_tensor": [[9.15, 0, 0], [0, 9.15, 0], [0, 0, 12.4]], "electronic_permittivity_tensor": [[3.96, 0, 0], [0, 3.96, 0], [0, 0, 4.41]], "born_charges_e": [{"site": "Nb", "mean": 4.78, "tensor": [[4.73, 0, 0], [0, 4.73, 0], [0, 0, 4.89]]}, {"site": "Si", "mean": 3.48, "tensor": [[2.84, 0, 0], [0, 2.84, 0], [0, 0, 4.76]]}, {"site": "O", "mean": -2.07, "tensor": [[-0.96, 0, 0], [0, -2.83, -0.12], [0, 0.03, -2.41]]}], "infrared_active_frequencies_cm-1": [309, 361, 367, 418, 600, 887, 1030], "permittivity_that_each_adds": [2.07, 2.12, 0.13, 0.6, 0.28, 0.67, 0.25], "other_optical_frequencies_cm-1": [134, 206, 211, 230, 232, 238, 327, 368, 421, 496, 537, 587, 632, 937, 942, 983, 1064], "highest_polar_longitudinal_frequency_cm-1": 1140}, "ground_state": {"method": "r²SCAN", "program": "dft", "energy_above_hull_meV_per_atom": 101, "magnetic_order": "antiferromagnetic"}, "notes_on_the_results": {"notes": ["Of the 6.11 that the ions add to the mean permittivity, 2.12 comes from the vibration at 361 cm⁻¹ (kinetic energy 54% O and 44% Nb), 2.07 from that at 309 cm⁻¹ (49% Nb, 36% O and 15% Si) and 0.67 from that at 887 cm⁻¹ (64% O and 36% Si). The polar vibrations' mean frequency, weighted by what each adds and taken over inverse squares, is 372 cm⁻¹.", "The lowest optical vibration's kinetic energy is 100% O, and the highest one's 66% O and 34% Si.", "Where the gap without exact exchange is narrow or closed, as it is here, HSE06's electronic permittivity can be far off.", "The structure's symmetry forbids piezoelectricity.", "For comparison, the crystal was relaxed again and calculated wholly in PBEsol, with a U of 3.5 eV on Nb. Its volume there is 0.3% larger. Its gap on the k-mesh is then 2.04 eV. That gives a mean electronic permittivity of 4.47 and a static one of 10.5, with the lowest vibration at 126 cm⁻¹. That relaxation, and any run in PBEsol with phonons or Berry phases, count in this record's times, but not in its values.", "The remaining notes are on the crystal's structure and ground state.", "Without a U, the gap in r²SCAN of a compound with moments on an open d shell can be several times too narrow."]}, "run_times": {"this_property": ["r²SCAN finite-difference Γ-point phonons with their ground state (12 atoms, 192 k-points, spin-polarised): 10 min on 4 vCPUs (Intel Xeon Platinum 8488C).", "r²SCAN single point with Berry-phase polarisation, 9 runs (12 atoms, 7×7×7 k-mesh, spin-polarised): 17 to 90 s each on 4 vCPUs, summing to 6.6 min.", "HSE06 single point (12 atoms, 4×4×4 k-mesh, spin-polarised): 24 s on 16 vCPUs (AMD EPYC).", "HSE06 DFPT permittivity and Born charges with their ground state (12 atoms, 4×4×4 k-mesh, further k-points of its own for the field's response, spin-polarised): 1.9 min on 32 vCPUs (AMD EPYC).", "PBEsol+U single point, 5 runs (12 atoms, spin-polarised): from 3 s (45 k-points, light settings) to 21 s (7×7×7 k-mesh) on 4 vCPUs, summing to 38 s.", "PBEsol+U search for the lowest filling of the orbitals, 2 runs (12 atoms, 3×3×3 k-mesh, spin-polarised, light settings): 7 to 9 s each on 4 vCPUs.", "PBEsol+U relaxation (12 atoms, 4×4×4 k-mesh, spin-polarised, 7 steps): 7 s on 4 vCPUs (AMD EPYC 9R45).", "PBEsol+U single point with band energies, 2 runs (12 atoms, 7×7×7 k-mesh, spin-polarised): 8 s (bands at 6 k-points) and 19 s (bands at 60 k-points) on 4 vCPUs.", "PBEsol+U DFPT Γ-point phonons, permittivity and Born charges with their ground state (12 atoms, 5×5×5 k-mesh, further k-points of its own for the field's response, spin-polarised): 2.9 min on 4 vCPUs (Intel Xeon Platinum 8124M).", "Together these used 2.5 vCPU-hours."]}}